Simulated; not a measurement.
{"formula": "Li4SnRuO6", "space_group": "C2", "property": "relaxed structure and formation energy", "method": {"name": "r²SCAN", "program": "dft", "known_error": "On oxides and halides in our tests, it missed measured formation enthalpies by 0.07 eV per atom and volumes by 1% on average. Its competing phases and elements may have used any of our builds. Put on one zero, their energies agreed within 0.13 meV per atom in nine of ten, but about one magnetic run in fifty ended in another state."}, "notes": ["A learned potential took the relaxation's first steps, and DFT finished it. No distortion of lower symmetry was looked for, except any that an order of spins or orbitals brings, so the crystal may be unstable against one.", "The values with spin–orbit coupling rest on a further run, with no atom moved and the spins started along c. All the others leave it out.", "The hull is built from a list of measured and predicted phases of these elements, in the same method. Most of those were relaxed by a learned potential and then loosely by DFT, which in a few left the potential's cell as it was.", "In our tests the cohesive energies of 22 transition metals missed by 0.4 eV per atom on average, and a compound carries its elements' errors in proportion.", "A label such as Li1 counts that element's sites, in the structure's order.", "Our list of phases has no other structure of this formula, so none was compared.", "The magnetic orders were compared without spin–orbit coupling, which is strong on Ru, and can change which is lowest.", "r²SCAN can choose the wrong magnetic order, or give one to a crystal that really has none."], "caution": "Some of these results are doubtful; see the notes after them.", "structure": {"cell": {"a": 5.244, "b": 9.032, "c": 5.148, "beta": 109.78}, "sites": [["Li", "2a", 0, 0, 0], ["Li", "2a", 0, 0.3172, 0], ["Li", "2a", 0, 0.687, 0], ["Li", "2b", 0, 0.167, 0.5], ["Sn", "2b", 0, 0.4985, 0.5], ["Ru", "2b", 0, 0.8337, 0.5], ["O", "4c", 0.2275, 0.6692, 0.7364], ["O", "4c", 0.2445, 0.8383, 0.2653], ["O", "4c", 0.2441, 0.9862, 0.7314]], "relaxed_in": "r²SCAN", "before_relaxation": {"source": "a calculated one from the Open Quantum Materials Database", "space_group": "C2", "cell": {"a": 5.239, "b": 9.066, "c": 5.124, "beta": 109.83}, "sites": [["Li", "2a", 0, 0, 0], ["Li", "2a", 0, 0.3174, 0], ["Li", "2a", 0, 0.6783, 0], ["Li", "2b", 0, 0.1633, 0.5], ["Sn", "2b", 0, 0.4972, 0.5], ["Ru", "2b", 0, 0.831, 0.5], ["O", "4c", 0.2326, 0.6676, 0.7398], ["O", "4c", 0.2422, 0.8344, 0.2643], ["O", "4c", 0.2448, 0.9871, 0.7369]]}}, "values": {"formation_energy_eV_per_atom": -1.869, "energy_above_hull_meV_per_atom": 20, "cohesive_energy_eV_per_atom": 4.61, "band_gap_eV": 0.5, "gap_is_direct": false, "least_direct_gap_eV": 0.52, "density_g_per_cm3": 4.97, "volume_Å3_per_atom": 9.56, "magnetic_order": "ferromagnetic", "kind_of_order_is_decided_in_this_method": false, "net_moment_μB_per_formula_unit": 2.0, "formation_energy_with_spin_orbit_eV_per_atom": -1.868, "band_gap_with_spin_orbit_eV": 0.47, "dimensions_of_bonding": 3, "is_polar": true, "nearest_neighbours_Å": {"Ru–O": 1.98, "Li–O": 2.05, "Sn–O": 2.06}, "neighbours": {"Li1, Li2 and Li4": "6 O at 2.09 to 2.22 Å [LiO₆ octahedron, angles 82 to 100°]", "Li3": "6 O (2 at 2.05, 2 at 2.09 and 2 at 2.40 Å) [LiO₆ octahedron, uneven bonds, angles 82 to 97°]", "Sn": "6 O (2 at 2.06, 2 at 2.07 and 2 at 2.08 Å) [SnO₆ octahedron, angles 83 to 93°]", "Ru": "6 O (2 at 1.98, 2 at 2.03 and 2 at 2.04 Å) [RuO₆ octahedron, angles 86 to 92°]", "O1, O2 and O3": "1 Ru at 1.98 to 2.04 Å, 1 Sn at 2.06 to 2.08 Å and 4 Li at 2.05 to 2.40 Å"}, "shortest_distances_of_other_pairs_Å": {"Li–Li": 2.83, "Li–Ru": 2.89, "Li–Sn": 2.99, "Sn–Ru": 3.01}, "lowest_mixture_of_other_formulas": [{"formula": "Li2RuO3", "space_group": "C2/m", "share_of_atoms": 0.5, "formation_energy_eV_per_atom": -1.718, "structure_is_from": "OQMD"}, {"formula": "Li2SnO3", "space_group": "C2/c", "share_of_atoms": 0.5, "formation_energy_eV_per_atom": -2.061}], "energy_above_that_mixture_meV_per_atom": 20}, "notes_on_the_results": {"notes": ["Through their 6 O, Li1 to Li3 each share edges with 8 Li, 2 Sn and 2 Ru, and corners with 2 Li (Li–O–Li 173 to 175°), 2 Sn and 2 Ru. Through its 6 O, Li4 shares edges with 6 Li, 3 Sn and 3 Ru, and corners with 6 Li (Li–O–Li 173 to 175°). Through its 6 O, Sn shares edges with 9 Li and 3 Ru, and corners with 6 Li. Through its 6 O, Ru shares edges with 9 Li and 3 Sn, and corners with 6 Li.", "The formation energy is relative to bcc Li, grey Sn, hcp Ru and O₂ molecules.", "The magnetic order is undecided, since an order that lay near or below parallel spins in rougher runs has no final run on this structure.", "A distortion to a lower symmetry strains the crystal by up to 0.8% and shifts atoms by up to 0.05 Å, which is averaged out in the structure that is given. Before that averaging, Ru has 6 O at 1.95 to 2.08 Å.", "The band gap is indirect, from a point near k = (0.25, 0.99, −0.11) to a point near k = (0.16, 0.9, −0.48). Both edges of the gap belong to the minority spin. The least direct gap within one spin lies at a point near k = (0.22, 0.88, −0.17). Here k is in the reciprocal axes of the conventional cell.", "Without a U, the gap in r²SCAN of a compound with moments on an open d shell can be several times too narrow."]}, "run_times": {"relaxation_and_ground_state": ["The learned potential PET-MAD, first guess at the structure, which DFT may not use (12 atoms): 13 s on 4 vCPUs (AMD EPYC).", "r²SCAN single point, 2 runs (12 atoms): 26 s (100 k-points, spin-polarised) and 28 s (294 k-points, light settings) on 4 vCPUs (Intel Xeon).", "r²SCAN single point, 15 runs (spin-polarised): from 6 s (12 atoms, 288 k-points, light settings) to 2.1 min (24 atoms, 450 k-points) on 16 vCPUs, summing to 9.2 min.", "r²SCAN relaxation, 3 runs (spin-polarised): from 47 s (12 atoms, 336 k-points, 6 steps) to 89 s (24 atoms, 96 k-points, 14 steps) on 16 vCPUs (Intel Xeon), summing to 3.2 min.", "r²SCAN single point with band energies, 4 runs (12 atoms, spin-polarised): from 14 s (5×5×5 k-mesh, bands at 22 k-points) to 64 s (7×7×7 k-mesh, bands at 578 k-points) on 16 vCPUs (Intel Xeon), summing to 2.5 min.", "r²SCAN+SOC single point with band energies (12 atoms, 5×5×5 k-mesh, bands at 22 k-points): 37 s on 16 vCPUs (Intel Xeon).", "Together these used 4.2 vCPU-hours."]}}